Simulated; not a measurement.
{"formula": "Cs3Tl3PbI8", "space_group": "R-3m", "property": "electric field gradients and quadrupole couplings", "method": {"name": "r²SCAN+rVV10", "program": "dft", "known_error": "In our tests on 74 crystals, 83 quadrupole couplings of various elements lay typically 10% from the measured ones, and within 25% four times in five, though small ones can be far off."}, "notes": ["The gradients are for atoms at rest. Vzz is the tensor's principal value of largest size. A coupling is the size of eQVzz/h, for the isotope's tabulated quadrupole moment Q (Stone, IAEA, INDC(NDS)-0833, 2021). A site's number counts its element's sites in the structure's order.", "Spin–orbit coupling is left out, which can move the gradients at and beside Tl, Pb and I. In our tests it moved some heavy elements' by next to nothing, and Bi's in Bi₂Se₃ by over half.", "We haven't compared a gradient at Tl and Pb with measurement, so the known error doesn't cover it.", "The remaining notes are on the crystal's structure and ground state.", "Without spin–orbit coupling, the gap in r²SCAN+rVV10 of a halide of Tl or Pb is typically about 10% too narrow.", "With spin–orbit coupling a gap in r²SCAN+rVV10 is usually too narrow, so it needn't be nearer the real one than the gap without."], "values": {"sites": {"Cs": {"Vzz_1e21_V_per_m2": -5.49, "asymmetry": 0.13, "isotope": "133Cs", "quadrupole_coupling_size_MHz": 0.455, "highest_NQR_line_MHz": 0.097}, "Tl": {"Vzz_1e21_V_per_m2": 3.25, "asymmetry": 0.33}, "Pb": {"Vzz_1e21_V_per_m2": 1.02, "asymmetry": 0.0}, "I1": {"Vzz_1e21_V_per_m2": 2.36, "asymmetry": 0.0, "Vzz_axis": "along c", "isotope": "127I", "quadrupole_coupling_size_MHz": 39.3, "highest_NQR_line_MHz": 11.8}, "I2": {"Vzz_1e21_V_per_m2": 11.4, "asymmetry": 0.21, "Vzz_axis": "towards a neighbouring Pb", "isotope": "127I", "quadrupole_coupling_size_MHz": 190, "highest_NQR_line_MHz": 56.6}}}, "structure": {"cell": {"a": 9.954, "c": 26.634}, "sites": [["Cs", "9d", 0.5, 0, 0.5], ["Tl", "9e", 0.5, 0, 0], ["Pb", "3a", 0, 0, 0], ["I", "6c", 0, 0, 0.2587], ["I", "18h", 0.1554, 0.8446, 0.0698]], "relaxed_in": "r²SCAN+rVV10", "starting_structure": "a calculated one from the Alexandria database"}, "ground_state": {"method": "r²SCAN+rVV10", "program": "dft", "energy_above_hull_meV_per_atom": 55, "magnetic_order": "none"}, "notes_on_the_results": {"notes": ["By Löwdin's projections, I1's p orbital along the axis of Vzz holds 1.76 electrons, and the two across it 1.77 each on average; I2's p orbital along the axis of Vzz holds 1.74 electrons, and the two across it 1.79 each on average. These counts move charge from anions to cations, so they compare only between sites with like neighbours, and to about 0.03 electron. In our tests an imbalance of under 0.2 electron followed the gradient poorly."]}, "run_times": {"this_property": ["r²SCAN+rVV10 single point with electric field gradients (15 atoms, 4×4×4 k-mesh): 61 s on 4 vCPUs (Intel Xeon).", "r²SCAN+rVV10 single point (15 atoms, 4×4×4 k-mesh): 81 s on 4 vCPUs (Intel Xeon).", "Together these used 9.5 vCPU-minutes."]}}